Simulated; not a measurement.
{"formula": "BaCr2(P2O7)2", "space_group": "P-1", "property": "Bader charges", "method": {"name": "r²SCAN+U (U = 1 eV on Cr), with Bader's analysis of the density", "program": "our DFT code", "known_error": "In our tests on over 100 crystals, our DFT code's and VASP's mean charges of an element differed by 0.01 e in the median, and by about 0.3 e at most, in perchlorates, where our DFT code's match a calculation with all the electrons."}, "notes": ["Sites are numbered by element in the order of the structure's list, and are given only where an element's atoms differ by 0.05 e or more.", "A Bader charge is not an oxidation state: in a salt it's usually smaller, and in an alloy it also counts how the atoms share the space.", "Our own script averages the atoms' charges, and gives any maximum of the density on a bond between two like atoms of a non-metal or metalloid to those atoms.", "The remaining notes are on the crystal's structure and ground state.", "In our tests on oxides, the gap in r²SCAN with a U missed measured ones by 0.5 eV on average, and was about as often too wide as too narrow.", "r²SCAN+U can choose the wrong magnetic order, or give one to a crystal that really has none."], "structure": {"cell": {"a": 6.152, "b": 6.2, "c": 7.812, "alpha": 96.53, "beta": 101.63, "gamma": 105.54}, "sites": [["Ba", "1a", 0, 0, 0], ["Cr", "2i", 0.3747, 0.6916, 0.2264], ["P", "2i", 0.181, 0.4618, 0.805], ["P", "2i", 0.4823, 0.2472, 0.3355], ["O", "2i", 0.0686, 0.6842, 0.2702], ["O", "2i", 0.2138, 0.6395, 0.9675], ["O", "2i", 0.2573, 0.6017, 0.6557], ["O", "2i", 0.3156, 0.3649, 0.2386], ["O", "2i", 0.3296, 0.3026, 0.8397], ["O", "2i", 0.4315, 0.0194, 0.2155], ["O", "2i", 0.4664, 0.2327, 0.5226]], "relaxed_in": "r²SCAN+U (U = 1 eV on Cr)", "starting_structure": "a calculated one from the Materials Project"}, "values": {"mean_charges_e": {"Ba": 1.71, "Cr": 2.01, "P": 3.88, "O": -1.52}, "charges_of_unlike_sites_e": {"O1": -1.5, "O2": -1.52, "O3": -1.6, "O4": -1.51, "O5": -1.51, "O6": -1.51, "O7": -1.5}, "mean_basin_volumes_Å3": {"Ba": 24.9, "Cr": 7.6, "P": 2.8, "O": 15.0}}, "ground_state": {"method": "r²SCAN+U", "program": "our DFT code", "energy_above_hull_meV_per_atom": 0, "magnetic_order": "antiferromagnetic"}, "notes_on_the_results": {"notes": ["The basins leave out 5% of the cell, where the density is under 0.001 electrons per bohr³."]}, "run_times": {"this_property": ["Our DFT code, r²SCAN+U single point with Bader charges (42 atoms, 72 k-points, spin-polarised): 3.0 min on 16 vCPUs (AMD EPYC)."]}}